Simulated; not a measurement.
{"property": "core-level binding energies and their shifts (XPS)", "surface": "Si₀.₅Ge₀.₅(100)-(2×1), with one H on each dimer atom", "species": "tBuOH (tert-butanol), after a reaction on the surface. It is split into C4H9O (bonded to the surface's Si) and H (bonded to the surface's Ge). Within the adsorbate 1 O–H bond opened. Within the slab 1 Ge–Si bond opened.", "structure_from": "r²SCAN+rVV10 in our DFT code relaxed it, after a search with a learned potential. That search was for the whole adsorbate and met this product on the way, so other products may lie lower, and the barrier to it wasn't calculated. In that functional it lies at -0.93 eV from the clean slab and the free adsorbate.", "series": ["Core levels of the products of the adsorption of water and the alcohols, ROH, on Si₀.₅Ge₀.₅(100)-(2×1), with one H on each dimer atom, changing the group R"], "slab": "The slab was cut from the bulk crystal, with 7 atomic layers and an H-capped back. The lowest 2 layers and their H are held. Here its cell has 28 Si, 28 Ge, 34 H, 4 C and O in all, on 1.22 nm², which makes 0.82 of the added species per nm². The alloy is one random arrangement, with each layer half Ge and every dimer Si–Ge, whereas Ge gathers at a real face.", "definition": "A binding energy is the energy that takes one electron out of that atom's core shell, with the other electrons relaxed and the nuclei held, as in the main line of an X-ray photoelectron spectrum (XPS). It counts from the clean face's vacuum level, with the substrate's own lines held where they are on the clean face, as spectra are aligned in practice. A measured spectrum counts from the sample's Fermi level, and so lies several eV lower, so it's the distances between the lines here, the substrate's included, that compare with one. A shift is this line less the other, so that a positive one is a higher binding energy. Its initial-state part is the change in the depth of the shell's Kohn–Sham level without a hole, and its final-state part is the rest, which is negative where the hole is better screened. Satellites, multiplets and vibrations are left out.", "method": "Plane-wave PAW DFT in VASP 6.6.1, in r²SCAN, HSE06 and PBEsol, all on that one structure, with a cutoff of 450 eV, real-space projectors, Gaussian smearing of 0.05 eV, a shifted 2×2 mesh, and the Coulomb kernel cut off across the vacuum. The PAW files are Si_GW, Ge_d, H, C and O. Each energy is the difference of two self-consistent total energies, with and without the hole (ΔSCF). The hole is spherical and has no spin, and the rest of the core is frozen. The runs have no spin. The electron leaves the slab. Our own classical correction turns the thin slab, with a hole in every cell, into a thick solid with one hole. It treats the hole as a charge in a layered dielectric (after Komsa and Pasquarello, Phys. Rev. Lett. 110, 095505, 2013), whose permittivity is the slab's own answer to a field in r²SCAN. With a hole the bands' fillings are held, with few or no empty bands, so VASP's warnings of too few bands and of their order are expected. The energy is minimised until a step gains under 3 meV, or for at most 16 steps (twice, if those still gain over 30), in PBEsol from the ground state's orbitals, and then in each other functional from the last one's. That aims at the state which grows out of the ground state, though where the hole pulls an empty level down, electrons can drift into it. Ge's 3d shell is in the valence, so a hole in its 3p shell stands in for one in 3d. HSE06 took one point of that mesh, plus r²SCAN's change from there to the whole mesh. Charges are Bader's, from critic2, and count the hole's own. They're only a rough guide to a shift, since a hole makes its atom's basin swell, and the border between two atoms of one element moves easily. So a species' gain of Bader electrons overstates what the hole draws from the slab, most of all where its atom is bonded to the surface. A bond here is a distance within about 0.4 Å of the sum of two covalent radii.", "scale": "The calculation gives only differences, so each functional is made to match one measured line of each element, which no shift depends on: O 1s at 539.9 eV in H2O gas (as given by Ozaki et al., 2016); C 1s at 290.84 eV in CH4 gas (as given by Wang and Chong, 2025); Si 2p3/2 at 107.1 eV in SiH4 gas (our estimate from the 107.3 eV that Ozaki et al., 2016 give for Si 2p, which we take for the doublet's centre); Ge 3d5/2 at 36.85 eV in GeH4 gas (our estimate from the unresolved doublet's 36.9 eV in Perry and Jolly, 1973, on a later calibration).", "known_errors": "Our lab check was on bare and ended faces of Si, Ge, diamond and SiC, small organic molecules on Si and Ge, and bare III–V faces. r²SCAN missed 31 measured shifts between two lines of one element in one sample by 0.12 eV on average, or 25% of their mean size (HSE06 by 0.12 eV and PBEsol by 0.14 eV), and by 0.6 at most, and had the right sign in 24 of the 25 of 0.2 eV or more. It missed 6 distances between lines of unlike elements by 0.17 eV on average, or 0.06% (HSE06 by 0.16 eV and PBEsol by 0.24 eV), and by 0.3 at most. In a change of those from one species or surface to another it missed by 0.23 eV, or 25% of the changes' mean size. That met our own marks. On the molecules by which we chose the PAW files, r²SCAN's shifts differed on average from those of all-electron PySCF, whose whole core relaxes, by 0.03 eV for O (2%; 8 molecules; 0.05 eV in the final-state part alone), 0.05 eV for C (1%; 10 molecules; 0.03 eV in the final-state part alone), 0.18 eV for Si (7%; 6 molecules; 0.11 eV in the final-state part alone) and 0.04 eV for Ge (1%; 5 molecules; 0.10 eV in the final-state part alone). In tests on a few insulators and semiconductors, a line moved by 0.03 eV on average and 0.16 at most with the holes twice as far apart, at the same coverage (21 holes, in PBEsol); by 0.03 eV on average and 0.10 at most with a thicker slab (9 holes, in PBEsol); by 0.01 eV on average and 0.08 at most with a finer k-mesh (15 holes, in PBEsol); by 0.03 eV on average and 0.13 at most with a cutoff of 600 eV and exact projectors (9 holes, in r²SCAN). Between our thin slabs of one compound, the distance of the substrate's own lines from each other varies by up to about 0.4 eV (0.7 in SrTiO₃). No shift of a surface species from a free molecule was checked against measurements, and such a one also has the error of the face's vacuum level. The lines are for this coverage, and include the field of the species in the other cells. In three PBEsol tests outside metals, a quarter of the coverage moved a line by 0.14 to 0.37 eV, or 14 to 27% of the species' change to the vacuum level. A line also depends on its structure: bonds 0.02 Å shorter moved one molecule's Hf 4f by 0.22 eV.", "substrate": {"about": "Its own lines are of a hole on one atom near the clean slab's middle, which is only 4 Å under its outermost atoms, moved by their initial-state shifts to the mean of that element's atoms there.", "binding_energy_eV": {"Si 2p3/2": {"r²SCAN": 103.95, "HSE06": 104.0, "PBEsol": 104.08}, "Ge 3d5/2": {"r²SCAN": 33.63, "HSE06": 33.68, "PBEsol": 33.69}}, "standard_deviation_of_those_atoms'_levels_in_r²SCAN_eV": {"Si": 0.18, "Ge": 0.12}, "electronic_permittivity_in_the_slab's_middle_in_r²SCAN": 12.2, "change_of_the_vacuum_level_from_the_clean_face's_in_r²SCAN_eV": -0.4}, "lines": [{"line": "O 1s", "atom": "O1", "which_is": "O in C4H9O, bonded to C, and to Si of the surface", "atoms_like_it_with_itself": 1, "bond_lengths_ang": {"C": [1.45], "surface Si": [1.64]}, "height_over_the_clean_face's_outermost_heavy_atom_ang": 1.5, "binding_energy_eV": {"r²SCAN": 536.12, "HSE06": 536.07, "PBEsol": 536.2}, "shifts": [{"from": "free tBuOH's O bonded to H and C", "eV": {"r²SCAN": -2.15, "HSE06": -2.2, "PBEsol": -2.14}, "initial-state_part_in_r²SCAN_eV": 0.49, "final-state_part_in_r²SCAN_eV": -2.64}], "in_r²SCAN": {"bader_charge_without_and_with_the_hole_e": [-1.39, -0.81], "species'_gain_of_bader_electrons_with_the_hole": 0.2, "correction_for_the_hole's_images_already_included_eV": 2.72}}, {"line": "C 1s", "atom": "C2", "which_is": "C in C4H9O, bonded to O and 3 C", "atoms_like_it_with_itself": 1, "bond_lengths_ang": {"O": [1.45], "C": [1.52, 1.52, 1.52]}, "height_over_the_clean_face's_outermost_heavy_atom_ang": 2.8, "binding_energy_eV": {"r²SCAN": 291.35, "HSE06": 291.42, "PBEsol": 291.39}, "shifts": [{"from": "free tBuOH's C bonded to O and 3 C", "eV": {"r²SCAN": -0.86, "HSE06": -0.87, "PBEsol": -0.92}, "initial-state_part_in_r²SCAN_eV": 0.71, "final-state_part_in_r²SCAN_eV": -1.57}], "in_r²SCAN": {"bader_charge_without_and_with_the_hole_e": [0.51, -0.56], "species'_gain_of_bader_electrons_with_the_hole": 0.15, "correction_for_the_hole's_images_already_included_eV": 2.98}}, {"line": "C 1s", "atom": "C3", "which_is": "C in C4H9O, bonded to 3 H and C", "atoms_like_it_with_itself": 3, "bond_lengths_ang": {"H": [1.09, 1.09, 1.09], "C": [1.52]}, "height_over_the_clean_face's_outermost_heavy_atom_ang": 3.1, "binding_energy_eV": {"r²SCAN": 289.49, "HSE06": 289.49, "PBEsol": 289.47}, "shifts": [{"from": "free tBuOH's C bonded to 3 H and C", "eV": {"r²SCAN": -0.99, "HSE06": -1.01, "PBEsol": -1.04}, "initial-state_part_in_r²SCAN_eV": 0.43, "final-state_part_in_r²SCAN_eV": -1.42}], "in_r²SCAN": {"bader_charge_without_and_with_the_hole_e": [-0.04, -1.11], "species'_gain_of_bader_electrons_with_the_hole": 0.1, "range_of_the_like_atoms'_initial-state_shifts_from_this_one_eV": [-0.04, 0.04], "correction_for_the_hole's_images_already_included_eV": 3.03}}, {"line": "Si 2p3/2", "atom": "Si4", "which_is": "surface Si bonded to H, Si and Ge, and to O of the species", "atoms_like_it_with_itself": 1, "bond_lengths_ang": {"H": [1.5], "Si": [2.36], "Ge": [2.4], "species O": [1.64]}, "height_over_the_clean_face's_outermost_heavy_atom_ang": 0.0, "binding_energy_eV": {"r²SCAN": 104.86, "HSE06": 104.91, "PBEsol": 104.85}, "shifts": [{"from": "the substrate's own line", "eV": {"r²SCAN": 0.9, "HSE06": 0.9, "PBEsol": 0.77}, "initial-state_part_in_r²SCAN_eV": 0.29, "final-state_part_in_r²SCAN_eV": 0.61}], "in_r²SCAN": {"bader_charge_without_and_with_the_hole_e": [1.63, 0.76], "correction_for_the_hole's_images_already_included_eV": 2.43}}, {"line": "Ge 3d5/2", "atom": "Ge5", "which_is": "surface Ge bonded to 2 H and 2 Ge", "atoms_like_it_with_itself": 1, "bond_lengths_ang": {"H": [1.53, 1.54], "Ge": [2.42, 2.43]}, "height_over_the_clean_face's_outermost_heavy_atom_ang": 0.1, "binding_energy_eV": {"r²SCAN": 34.02, "HSE06": 34.06, "PBEsol": 34.02}, "shifts": [{"from": "the substrate's own line", "eV": {"r²SCAN": 0.39, "HSE06": 0.37, "PBEsol": 0.33}, "initial-state_part_in_r²SCAN_eV": -0.01, "final-state_part_in_r²SCAN_eV": 0.4}], "in_r²SCAN": {"bader_charge_without_and_with_the_hole_e": [0.6, 0.39], "correction_for_the_hole's_images_already_included_eV": 2.37}}], "agreement_of_the_functionals": {"shifts_whose_sign_they_agree_on": 5, "shifts_whose_sign_they_disagree_on": 0, "their_mean_span": "0.07 eV, or 7% of the shifts' mean size"}, "clean_face's_top_atoms'_binding_energies_in_r²SCAN_eV": ["Ge bonded to H, 2 Ge and Si, 0.0 Å deep: 33.85", "Si bonded to H and 3 Ge, 0.0 Å deep: 104.17", "Ge bonded to H, 2 Si and Ge, 0.0 Å deep: 33.84", "Ge bonded to H and 3 Si, 0.0 Å deep: 33.86", "Si bonded to H, Si and 2 Ge, 0.1 Å deep: 104.14", "Si bonded to H, 2 Si and Ge, 0.1 Å deep: 104.13", "Ge bonded to Si and 3 Ge, 1.2 Å deep: 33.63", "Si bonded to Si and 3 Ge, 1.3 Å deep: 103.95"], "structure": {"about": "In Å, with z along the outward normal. The atoms with lines are numbered, and the rest of the species and the slab's nearest atoms follow.", "cell_ang": [[11.067, 0.0, 0.0], [0.0, 11.067, 0.0], [0.0, 0.0, 24.0]], "atoms": ["O1 0.00 0.00 0.00", "C2 -0.52 0.31 1.32", "C3 -0.35 1.80 1.58", "Si4 -0.61 0.46 -1.45", "Ge5 2.39 -2.63 -1.38", "C -1.99 -0.10 1.40", "C 0.32 -0.52 2.28", "H -0.69 2.05 2.59", "H -0.92 2.39 0.87", "H 0.71 2.07 1.50", "H -2.60 0.47 0.70", "H -2.10 -1.16 1.17", "H -2.38 0.08 2.40", "H 0.21 -1.58 2.06", "H 1.37 -0.25 2.18", "H 0.01 -0.34 3.31", "H -1.66 1.50 -1.25", "H 1.67 -1.85 -0.28", "H 3.38 -3.59 -0.71", "Si 0.98 1.54 -2.82", "H -3.18 -2.88 -0.08", "Ge -1.78 -1.24 -2.68", "Ge 0.88 -3.95 -2.73", "Ge 3.68 -1.14 -2.80", "H 2.42 2.83 -0.11", "H -3.34 3.21 -0.11", "Ge -2.73 -3.17 -1.52", "H -0.65 -5.31 -0.16"]}, "run_times": ["the ground state of a slab in VASP, in PBEsol and then r²SCAN, with its answer to a field (95 atoms): 731 s on 16 vCPUs (AMD EPYC).", "the ground state of a slab in VASP, in PBEsol and then r²SCAN and then HSE06 (95 atoms): 1,319 s on 16 vCPUs (AMD EPYC).", "a core hole of a slab in VASP, in PBEsol and then r²SCAN, 5 runs (95 atoms): 378 to 784 s each on 16 vCPUs (AMD EPYC, Intel Xeon).", "a core hole of a slab in VASP, in PBEsol and then r²SCAN and then HSE06, 5 runs (95 atoms): 745 to 981 s each on 16 vCPUs (AMD EPYC, Intel Xeon)."]}